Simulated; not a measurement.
{"formula": "SrErCuTe3", "space_group": "Cmcm", "property": "orbital make-up of the electronic states", "method": {"name": "r²SCAN+rVV10, with Löwdin's projections of the states", "program": "our DFT code", "known_error": "In our tests on 61 crystals, our DFT code and VASP agreed within 0.05 eV on a centre and 1 point on a share nine times in ten, but another choice of orbitals often changes a share by 10 to 60% of itself, and typically moves a centre by 0.1 eV, or by 0.3 for an early metal's d and 0.7 for a metal's p."}, "notes": ["Our DFT code projects the states on free atoms' orbitals, made orthogonal by Löwdin's method, and our own script averages over energy, so counts and shares are approximate.", "A shell's centre is the mean energy of the middle 80% of its filled states, over all its element's atoms, and its marks are the means around their 10% and 90% points. Its count includes its share of the bonds, so a formally empty shell has one too.", "Energies are from the valence-band top, and states are counted down to −12 eV, or −17 for Er 5d, Te 5s and Te 5p. A shell may have gaps between its marks, so its centre is a mean and needn't be a level. Weight in a distant band can pull a mark far out, and the centre too.", "The shares of the highest filled and the lowest empty state are means over any states that are degenerate with them. Those within 0.3 eV can differ, since a flatter band nearby can outweigh that state.", "The rest of the states lies in shells that aren't named, such as most elements' outer s, or in no orbital, as between the atoms. Most metals' empty p shells aren't projected on, so their neighbours' counts and shares take in part of that weight.", "The empty d shell of Sr is projected on for the shares, and not for the counts.", "The d shells of Sr and Er are wide enough to take in part of the neighbours' states, so their weight in the filled states can be too high.", "These states are calculated without spin–orbit coupling, which would split Te 5p.", "The remaining notes are on the crystal's structure and ground state.", "Er is calculated as trivalent, with its 4f electrons held in the core, so their moment and levels are left out. Its PAW file is pslibrary's, regenerated with an added f projector that was set by agreement with VASP.", "r²SCAN+rVV10 puts Cu's and Ag's filled d levels too high, so such a compound's gap is typically 0.6 to 1.1 eV too narrow, and can close.", "With spin–orbit coupling a gap in r²SCAN+rVV10 is usually too narrow, so it needn't be nearer the real one than the gap without.", "The ground state's values with spin–orbit coupling are our DFT code's without it, plus the changes that VASP finds in r²SCAN, since our DFT code can't add it with our PAW files that hold 4f electrons in the core."], "caution": "The crystal's structure or ground state is in some doubt; see the notes after the results.", "values": {"filled_shells": {"Er 5d": {"electrons_per_atom": 2.0, "centre_eV": null, "lower_mark_eV": null, "upper_mark_eV": -1.2}, "Cu 3d": {"electrons_per_atom": 9.8, "centre_eV": -2.31, "lower_mark_eV": -3.4, "upper_mark_eV": -1.1}, "Te 5s": {"electrons_per_atom": 1.8, "centre_eV": -11.18, "lower_mark_eV": -11.7, "upper_mark_eV": -9.4}, "Te 5p": {"electrons_per_atom": 4.9, "centre_eV": -2.76, "lower_mark_eV": -4.4, "upper_mark_eV": -1.0}}, "shares_within_0.3_eV_of_the_valence_band_top_percent": {"Te 5p": 72, "Cu 3d": 21, "Er 5d": 3, "Sr 4d": 2, "the rest": 2}, "shares_within_0.3_eV_of_the_conduction_band_bottom_percent": {"Er 5d": 57, "Sr 4d": 25, "Te 5p": 7, "Cu 3d": 3, "the rest": 7}, "shares_of_the_highest_filled_state_percent": {"Te 5p": 77, "Cu 3d": 21, "the rest": 1}, "shares_of_the_lowest_empty_state_percent": {"Er 5d": 57, "Sr 4d": 26, "Te 5p": 5, "Cu 3d": 5, "the rest": 8}}, "structure": {"cell": {"a": 4.303, "b": 14.402, "c": 11.202}, "sites": [["Sr", "4c", 0, 0.2455, 0.25], ["Er", "4a", 0, 0, 0], ["Cu", "4c", 0, 0.5298, 0.25], ["Te", "4c", 0, 0.9218, 0.25], ["Te", "8f", 0, 0.3597, 0.5636]], "relaxed_in": "r²SCAN+rVV10", "starting_structure": "a calculated one, made by putting other elements into a structure from the Materials Project or the Crystallography Open Database and relaxing it with the learned potential PET-OMat"}, "ground_state": {"method": "r²SCAN+rVV10", "program": "our DFT code", "energy_above_hull_meV_per_atom": 0, "magnetic_order_without_4f_moments": "none"}, "notes_on_the_results": {"notes": ["Part of Er 5d lies far down, among the s bands, which pull its lower mark down to −9.9 eV, and can pull its centre too, which comes out at −3.38 eV, so neither is given as a value.", "The remaining notes are on the crystal's structure and ground state.", "The ground state's band edges weren't searched for again with spin–orbit coupling, so its gap with that may be too wide."]}, "run_times": {"this_property": ["Our DFT code, r²SCAN+rVV10 single point with density of states, 2 runs (12 atoms, 147 k-points, 980-point k-mesh for the density of states): 63 to 78 s each on 16 vCPUs (Intel Xeon).", "Of these, the runs added for the analysis of the shells (methods run: r²SCAN+rVV10) used 21 vCPU-minutes.", "Of these, the runs added for the analysis of the band edges (methods run: r²SCAN+rVV10) used 17 vCPU-minutes.", "A calculation may also rest on runs that weren't added for it."]}}